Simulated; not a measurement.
{"formula": "LaSc2Au4Zn", "space_group": "R-3m", "property": "plasma frequency and Fermi velocity", "method": {"name": "r²SCAN", "program": "The DFT code and BoltzTraP2 26.3.1", "known_error": "In our tests on 28 metals, its plasma frequencies missed the measured ones by 13% in the median and were mostly too high, most of all in the magnets Fe and FeSn, at 1.7 and 2.6 times the measured."}, "notes": ["BoltzTraP2 interpolated the bands from 396 irreducible k-points. The sums over the Fermi surface are at 300 K, without spin–orbit coupling. The plasma frequency is Drude's, unscreened. All electrons are taken to have one mean free path λ, which isn't calculated. Correlations that make electrons heavier are left out."], "values": {"plasma_frequency_eV": 3.33, "rms_fermi_velocity_1e5_m_per_s": 3.93, "resistivity_times_mean_free_path_1e-16_ohm_m2": 18.7, "lowest_plasma_frequency_eV": 3.19, "highest_plasma_frequency_eV": 3.59, "resistivity_times_mean_free_path_along_best_axis_1e-16_ohm_m2": 17.0, "resistivity_times_mean_free_path_along_worst_axis_1e-16_ohm_m2": 19.7}, "structure": {"cell": {"a": 4.687, "c": 26.665}, "sites": [["La", "3a", 0, 0, 0], ["Sc", "6c", 0, 0, 0.2305], ["Au", "6c", 0, 0, 0.1225], ["Au", "6c", 0, 0, 0.4002], ["Zn", "3b", 0, 0, 0.5]], "relaxed_in": "r²SCAN", "starting_structure": "a calculated one from the Alexandria database"}, "ground_state": {"method": "r²SCAN", "program": "dft", "energy_above_hull_meV_per_atom": 85, "magnetic_order": "none"}, "notes_on_the_results": {"notes": ["The plasma frequency is 3.19 eV in the ab plane and 3.59 along c, with a root mean square of 3.33. On their own k-mesh, these sums have 0.58 states per eV and atom at the Fermi level.", "The resistivity times λ is 19.7 × 10⁻¹⁶ Ω m² in the ab plane and 17.0 along c, with a harmonic mean of 18.7."]}, "run_times": {"this_property": ["r²SCAN single point with band energies (8 atoms, 338 k-points, bands at 58 k-points): 53 s on 4 vCPUs (Intel Xeon).", "r²SCAN single point with band energies, 4 runs (8 atoms, 338 k-points): from 13 s (bands at 396 k-points) to 21 s (bands at 144 k-points) on 16 vCPUs, summing to 65 s.", "BoltzTraP2, band interpolation and Boltzmann transport, 3 runs (8 atoms): from 4 s (5 bands, 58 irreducible k-points) to 5 s (6 bands, 396 irreducible k-points) on 4 vCPUs (AMD EPYC), summing to 13 s.", "Together these used 22 vCPU-minutes."]}}